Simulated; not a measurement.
{"formula": "Pb(SeO3)2", "space_group": "P2_1/c", "property": "elastic stiffness", "method": {"name": "r²SCAN, from the stresses under small strains with the atoms relaxed, at 0 K", "program": "dft", "known_error": "In our tests of r²SCAN on semiconductors and insulators without moments, the bulk modulus was typically 6% from the measured one (167 crystals), and the shear modulus 4%, mostly too high (57)."}, "notes": ["The values leave out spin–orbit coupling.", "The remaining notes are on the crystal's structure and ground state.", "The gap in r²SCAN is typically 20 to 30% too narrow, by our tests."], "caution": "Some of these results are doubtful; see the notes after them.", "structure": {"cell": {"a": 4.866, "b": 8.874, "c": 7.18, "beta": 110.12}, "sites": [["Pb", "2a", 0, 0, 0], ["Se", "4e", 0.363, 0.1537, 0.6893], ["O", "4e", 0.0824, 0.062, 0.7308], ["O", "4e", 0.276, 0.1618, 0.2086], ["O", "4e", 0.3685, 0.6526, 0.58]], "relaxed_in": "r²SCAN", "starting_structure": "a calculated one from the Materials Project"}, "values": {"bulk_modulus_GPa": null, "shear_modulus_GPa": null, "young_modulus_GPa": null, "poisson_ratio": null, "elastically_stable": null, "elastic_constants_GPa": null, "density_g_per_cm3": 5.26}, "measured": ["Measured on Pb(SeO3)2 (monoclinic): density 5.461 g/cm³ (X-ray diffraction)."], "ground_state": {"method": "r²SCAN", "program": "dft", "energy_above_hull_meV_per_atom": 94, "magnetic_order": "none"}, "notes_on_the_results": {"notes": ["A strain of about 1% moves atoms by up to 0.24 Å, too far for the stresses to be taken as linear in it, so there are no reliable elastic constants. The crystal is very soft along that motion, or unstable. Atoms of the site O1, counting that element's sites in the structure's order, move furthest, one of them roughly along [1−10], under the strain ε₅ = −1.5%, ε₆ = +1.5% (x along a and y in the plane of a and b).", "A linear fit to the stresses all the same gives, in GPa, C₁₁ = 64.8, C₁₂ = 37.6, C₁₃ = 22.1, C₂₂ = 72.2, C₂₃ = 34.1, C₃₃ = 47.2, C₄₄ = 28.9, C₅₅ = 14.0, C₆₆ = 6.1, C₁₅ = 12.2, C₂₅ = 16.7, C₃₅ = 5.1, C₄₆ = 29.3 (atoms relaxed under strains of about 1%, x along a and y in the plane of a and b). By those the crystal would be mechanically unstable, but such a fit can't show that it is. These numbers may be far off, and don't count as results."]}, "run_times": {"this_property": ["r²SCAN relaxation in a fixed cell for the elastic constants, 8 runs (18 atoms, 72 k-points): from 38 s (6 steps) to 9.2 min (8 steps) on 4 vCPUs, summing to 17 min."]}}